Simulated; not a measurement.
{"formula": "Na3In3GeO8", "space_group": "R-3m", "property": "band gap", "method": {"name": "HSE06, without phonons or spin–orbit coupling, but for the values that name the coupling", "program": "dft", "known_error": "In our tests on 31 oxides and halides of Zn, Cd, Ga, In, Ge, Sn or Sb, HSE06's gap was nearly always narrower than the measured one, by 0.55 eV on average."}, "values": {"band_gap_eV": 3.76, "gap_type": "direct", "valence_top_at": "Γ", "conduction_bottom_at": "Γ", "least_direct_gap_eV": 3.76, "band_gap_with_spin_orbit_eV": 3.76}, "structure": {"cell": {"a": 6.32, "c": 16.417}, "sites": [["Na", "9d", 0.5, 0, 0.5], ["In", "9e", 0.5, 0, 0], ["Ge", "3a", 0, 0, 0], ["O", "6c", 0, 0, 0.2629], ["O", "18h", 0.1483, 0.8517, 0.0651]], "relaxed_in": "r²SCAN", "starting_structure": "a calculated one from the Alexandria database"}, "ground_state": {"method": "r²SCAN", "program": "dft", "energy_above_hull_meV_per_atom": 34, "band_gap_eV": 2.77, "magnetic_order": "none"}, "notes_on_the_results": {"notes": ["Spin–orbit coupling doesn't change the gap in r²SCAN on this structure, and so is taken not to change HSE06's."]}, "run_times": {"this_property": ["HSE06 single point (15 atoms, 4×4×4 k-mesh): 22 s on 16 vCPUs (Intel Xeon).", "r²SCAN+SOC single point with band energies (15 atoms, 4×4×4 k-mesh, with a search for the band edges over many further k-points): 16 s on 16 vCPUs (Intel Xeon).", "Together these used 10 vCPU-minutes.", "Of these, the runs added for a study of the band edges with spin–orbit coupling (methods run: r²SCAN+SOC) used 4.3 vCPU-minutes.", "A calculation may also rest on runs that weren't added for it."]}}